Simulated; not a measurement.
{"formula": "ScMnSb2", "space_group": "P4/nmm", "property": "Mössbauer parameters", "of": {"nucleus": "121Sb"}, "method": {"name": "r²SCAN", "program": "dft", "known_error": "In our tests its isomer shifts missed 16 measured ones by 0.5 mm/s on average, and its quadrupole couplings missed 83 measured ones of various elements, three of them Sb's, by 10% in the median."}, "notes": ["The parameters are for atoms at rest. Velocities are for the γ ray of 37.13 keV. The coupling is eQVzz, for the ground level's tabulated quadrupole moment Q of −543 mb (Stone, IAEA, INDC(NDS)-0833, 2021). A site's number counts its element's sites in the structure's order.", "The hyperfine field rests on the calculated magnetic order, leaves out its orbital and dipolar parts, and isn't given as a value. At Sb in Pd₂MnSb it was 15% too large (Phys. Rev. C 13, OSTI 7362589).", "The isomer shift is against InSb, from the density at the nucleus by a straight line that is fitted to the measured shifts of 16 sites. In our tests that line put InSb itself at +0.47 mm/s, and not at zero. How well it ranks similar crystals hasn't been tested.", "Spin–orbit coupling is left out, which can move the gradients at and beside Sb. In our tests it moved some heavy elements' by next to nothing, and Bi's in Bi₂Se₃ by over half.", "The gradients are those of the magnetic state, whose order, uneven filling of the orbitals or slight distortion can give a site a gradient or an asymmetry that the structure's symmetry forbids.", "The remaining notes are on the crystal's structure and ground state.", "r²SCAN can give a metal moments that are too large, or that the real one lacks, and can choose the wrong order."], "caution": "Some of these results are doubtful; see the notes after them.", "values": {"sites": {"Sb1": {"isomer_shift_mm_per_s": -1.08, "quadrupole_coupling_mm_per_s": 12.77, "Vzz_1e21_V_per_m2": -29.1, "asymmetry": 0, "Vzz_axis": "along c", "contact_hyperfine_field_T": null}, "Sb2": {"isomer_shift_mm_per_s": 1.29, "quadrupole_coupling_mm_per_s": -1.87, "Vzz_1e21_V_per_m2": 4.27, "asymmetry": 0, "Vzz_axis": "along c", "contact_hyperfine_field_T": null}}, "mean_isomer_shift_mm_per_s": 0.1}, "structure": {"origin_choice": 2, "cell": {"a": 4.19, "c": 10.203}, "sites": [["Sc", "2c", 0.25, 0.25, 0.2742], ["Mn", "2a", 0.75, 0.25, 0], ["Sb", "2b", 0.75, 0.25, 0.5], ["Sb", "2c", 0.25, 0.25, 0.8181]], "relaxed_in": "r²SCAN", "starting_structure": "a calculated one from the Alexandria database"}, "ground_state": {"method": "r²SCAN", "program": "dft", "energy_above_hull_meV_per_atom": 119, "magnetic_order": "antiferromagnetic", "kind_of_order_is_decided_in_this_method": false}, "notes_on_the_results": {"notes": ["At Sb1 the calculation gives a contact hyperfine field of zero.", "At Sb2, a coarser mesh of k-points changes the quadrupole coupling by 0.10 mm/s.", "At Sb2 the calculation gives a contact hyperfine field of size 16.2 T.", "By Löwdin's projections, Sb1's valence shell holds 1.68 s and 3.48 p electrons, of which the p orbital along the axis of Vzz holds 1.41 electrons, and the two across it 1.04 each on average; Sb2's valence shell holds 1.66 s and 4.14 p electrons, of which the p orbital along the axis of Vzz holds 1.36 electrons, and the two across it 1.39 each on average. These counts move charge from anions to cations, so they compare only between sites with like neighbours, and to about 0.03 electron. In our tests such counts followed large changes of a gradient, but not always those of about 10%. In a few test crystals an s electron was worth about −19 mm/s of shift, and a p electron +1.", "The remaining notes are on the crystal's structure and ground state.", "The magnetic order is undecided, since the lowest states are too close to rank with confidence."]}, "run_times": {"this_property": ["r²SCAN single point with electric field gradients, 2 runs (16 atoms, spin-polarised): 41 s (288 k-points) and 46 s (512 k-points) on 16 vCPUs.", "r²SCAN single point (16 atoms, 288 k-points, spin-polarised): 19 s on 16 vCPUs (AMD EPYC).", "Together these used 28 vCPU-minutes."]}}